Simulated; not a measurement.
{"material": "amorphous SiO₂/largely crystalline HfO₂ with an oxide layer of 50% Ac and 50% Ge", "family": "dipole layers between amorphous silica and largely crystalline hafnia", "design": {"dopant": "Ge", "codopant": "Ac", "share": 50}, "added_cations_1e14_per_cm2": {"Ac": 3.63, "Ge": 3.63}, "method": "Learned potentials made this structure. NEP89 quenched the two films, and PET-MAD relaxed them, and then, with every mass set to 25 u, melted the middle of the stack at 5000 K, held it at 3200 K for 4.5 ps, cooled it to 1400 K in 9 ps and then to 100 K, and relaxed it. r²SCAN at 500 eV (PAW, Γ point, dipole correction) then relaxed it for up to 12 steps, towards 0.12 eV/Å. Atoms tagged 0 stayed where the potentials put them, and those tagged 2 moved as one body. The undoped stacks' and crystalline oxides' values were calculated beforehand in the DFT code, with the same PAW files. A threshold shift is the vacuum step of a blank, which is the same stack with a layer of HfO₂, less this stack's.", "check_against_measurements": "This method missed its check: for six elements, differences between mean shifts were 0.32 V off, where 0.25 was allowed and predicting no change gives 0.44. That supports a large change's direction, and not its size. The other quantities are unchecked. No measured shift was compared for Ac. No measured shift was compared for Ge.", "limits": "There is no silicon channel, gate metal or fixed charge, and the layer was put at the interface by hand. The potentials have no explicit long-range electrostatics. PET-MAD's energies favour large dipoles more than r²SCAN's do, so it probably exaggerates differences between layers. The slab's free faces can set its gap. The melt's height is fixed by an assumed volume for each oxide, which the added thickness mostly repeats.", "note": "This is one small glass. Its step scatters from glass to glass by 0.6 to 1.2 V, depending on the layer, so only the mean of many is a prediction. A state's shares are as the DFT code divides it among the atoms, and another division would give other shares.", "zero_of_the_shifts": "The blank only adds HfO₂ to HfO₂, which should shift nothing, yet its vacuum step lies 0.26 ± 0.05 V from that of the stack with no layer, for an unknown cause. So the zero of these shifts is unsure by about that much, and those from the blank were mostly more negative than the measured ones.", "threshold_shift_of_all_cells_V": {"mean": -0.442, "standard_error": 0.082, "cells": 124, "mean_from_the_stack_with_no_layer": -0.177}, "r2SCAN": {"vacuum_step_hafnia_less_silica_eV": -0.24, "slab_gap_eV": 3.728, "highest_filled_state_shares": {"Si": 0.0, "O": 0.95, "Hf": 0.04, "Ge": 0.0, "Ac": 0.01}, "lowest_empty_state_shares": {"Si": 0.15, "O": 0.64, "Hf": 0.04, "Ge": 0.11, "Ac": 0.06}, "threshold_shift_V": -1.0, "largest_force_left_eV_per_angstrom": 0.117, "dopants": {"Ac": {"effective_coordination_number": 5.62, "oxygen_bond_angstrom": 2.503, "share_of_its_oxygens_on_Si": 0.2, "share_of_its_oxygens_on_Hf": 0.7}, "Ge": {"effective_coordination_number": 3.96, "oxygen_bond_angstrom": 1.756, "share_of_its_oxygens_on_Si": 0.47, "share_of_its_oxygens_on_Hf": 0.27}}, "Si_O_Si_bridges": 42, "oxygens_on_one_Si": 12, "O_O_bonds": 0}, "structure_from_the_learned_potentials": {"cell_angstrom": [10.5, 10.5, 30.0], "elements": "Si Si O O O O Si Si O Si Si Si O O Si O O O O O Si Si Si O Si Si O O Si Si O Si O O O O O Si Si O O O O O O O O O O O Si O Si O O O Si O O O Si O O O O O O O O Si Si O O O O O Hf Hf Hf O O O Hf O O O O O Hf O Hf O Hf O O O O Hf O O Hf O Hf Hf Hf O O Hf Hf O Hf O O O O O Hf O O O O O Hf Hf Hf O Hf O Hf O O O O O O Hf O O O O O Hf O Hf O O O Ge O O O O Ge Ge O Ge O O O Ac Ac O Ac Ac O O", "tags": "1110111010001000001010101001111100010000111001100100101001011110011001011121111112121222212121211222122211121122221211122121211222111122222211211111111111111111111111", "positions_angstrom": [[1.944, 2.176, 11.791], [8.201, 0.989, 9.399], [2.089, 5.704, 9.768], [2.651, 1.291, 7.428], [0.045, 9.101, 11.842], [6.368, 10.449, 12.516], [0.65, 7.641, 11.279], [8.625, 1.405, 6.319], [6.424, 4.22, 18.792], [2.862, 2.906, 7.359], [1.826, 6.92, 8.712], [10.411, 3.842, 6.269], [9.883, 6.633, 11.301], [6.499, 3.457, 7.592], [7.624, 4.631, 7.636], [4.256, 3.054, 6.437], [7.015, 5.874, 6.812], [8.949, 10.359, 5.896], [4.266, 9.402, 11.338], [7.37, 8.236, 5.771], [0.277, 10.488, 11.046], [3.783, 0.12, 7.466], [2.642, 4.268, 10.16], [3.461, 9.398, 6.435], [5.895, 9.055, 11.764], [7.291, 8.768, 8.977], [8.755, 1.414, 7.962], [8.103, 6.15, 13.21], [9.316, 5.508, 12.323], [7.642, 3.908, 10.439], [6.257, 1.482, 15.302], [5.116, 4.039, 12.166], [2.096, 7.242, 5.566], [6.136, 8.044, 8.087], [7.091, 1.838, 5.833], [2.23, 5.19, 14.582], [9.135, 4.276, 7.182], [0.604, 6.722, 6.053], [6.324, 7.329, 6.623], [3.176, 3.6, 8.817], [3.273, 1.321, 11.257], [0.73, 1.13, 12.122], [7.662, 2.316, 10.129], [7.843, 4.937, 9.2], [9.776, 2.42, 5.687], [6.865, 8.397, 10.578], [1.113, 7.943, 9.732], [1.421, 3.504, 6.852], [3.222, 7.095, 7.888], [8.784, 4.212, 11.524], [3.409, 7.758, 6.41], [8.639, 8.682, 8.018], [9.667, 4.457, 17.024], [4.869, 7.239, 5.902], [1.87, 7.348, 12.251], [10.0, 7.893, 5.788], [8.78, 8.806, 6.369], [1.676, 10.264, 10.243], [7.026, 10.352, 9.225], [6.208, 4.279, 11.021], [1.249, 4.132, 13.888], [5.338, 5.151, 13.323], [1.469, 3.246, 10.674], [5.224, 0.85, 7.241], [3.758, 9.966, 8.927], [5.757, 7.892, 12.892], [3.727, 4.303, 11.358], [0.204, 5.249, 5.432], [0.657, 6.54, 7.67], [3.289, 10.392, 10.411], [5.748, 2.313, 6.72], [9.479, 0.387, 10.21], [9.364, 9.828, 16.983], [9.004, 2.416, 20.039], [7.87, 2.39, 24.562], [4.081, 3.113, 18.571], [1.791, 6.578, 15.856], [2.313, 2.334, 19.266], [2.149, 6.076, 19.243], [3.096, 6.314, 17.384], [9.966, 2.76, 17.188], [2.62, 5.895, 24.556], [4.957, 7.456, 20.432], [10.312, 2.393, 24.505], [0.674, 8.198, 15.175], [7.872, 5.889, 24.557], [2.614, 9.394, 24.56], [10.266, 7.646, 22.548], [9.017, 7.642, 24.135], [0.833, 0.74, 19.004], [6.43, 9.39, 23.035], [0.689, 0.54, 15.256], [9.018, 0.639, 24.137], [0.928, 2.423, 20.944], [7.543, 4.136, 22.746], [3.777, 5.632, 20.298], [0.364, 5.468, 16.71], [3.764, 0.641, 24.135], [5.016, 0.64, 22.55], [7.545, 0.638, 22.749], [7.559, 5.796, 19.316], [5.016, 7.639, 22.548], [3.764, 7.643, 24.132], [3.766, 4.142, 24.137], [9.993, 0.776, 20.495], [5.824, 9.347, 20.695], [0.39, 3.252, 14.921], [1.18, 5.895, 23.029], [4.86, 7.291, 16.631], [6.22, 2.376, 20.91], [6.43, 5.889, 23.034], [7.544, 7.641, 22.747], [5.016, 4.14, 22.552], [10.267, 0.641, 22.549], [5.299, 2.575, 12.815], [10.313, 5.894, 24.502], [10.172, 4.098, 20.413], [3.452, 7.682, 15.209], [0.805, 7.654, 18.87], [2.294, 7.645, 22.741], [2.295, 0.644, 22.744], [1.945, 9.507, 17.098], [6.429, 2.387, 23.035], [5.052, 0.807, 20.391], [1.178, 9.394, 23.03], [8.916, 5.805, 20.813], [1.899, 9.443, 19.144], [10.308, 9.394, 24.504], [1.181, 2.393, 23.032], [2.619, 2.394, 24.561], [6.269, 6.7, 15.395], [8.619, 7.402, 18.838], [8.931, 9.585, 20.229], [6.239, 5.869, 20.903], [5.055, 9.39, 24.503], [9.017, 4.138, 24.132], [5.061, 2.39, 24.509], [5.063, 5.894, 24.508], [7.865, 9.39, 24.568], [2.295, 4.143, 22.746], [5.909, 7.113, 18.594], [4.958, 3.907, 20.26], [10.267, 4.139, 22.547], [9.933, 7.671, 20.411], [0.922, 6.008, 20.891], [6.061, 0.852, 18.565], [1.362, 4.178, 19.122], [0.733, 2.082, 16.142], [2.182, 3.02, 13.138], [8.29, 4.494, 16.235], [3.273, 8.031, 19.602], [5.297, 9.131, 16.862], [6.441, 6.452, 13.683], [0.376, 9.58, 16.25], [9.209, 4.672, 18.602], [5.588, 1.094, 13.697], [0.112, 4.976, 13.122], [4.073, 0.363, 14.205], [0.912, 9.356, 20.918], [2.5, 9.129, 13.579], [7.348, 2.625, 17.372], [2.193, 2.142, 17.045], [4.178, 0.712, 16.721], [7.427, 9.314, 18.247], [3.421, 0.343, 19.188], [3.64, 2.346, 20.836]]}, "structure_after_r2SCAN": {"cell_angstrom": [10.5, 10.5, 30.0], "elements": "Si Si O O O O Si Si O Si Si Si O O Si O O O O O Si Si Si O Si Si O O Si Si O Si O O O O O Si Si O O O O O O O O O O O Si O Si O O O Si O O O Si O O O O O O O O Si Si O O O O O Hf Hf Hf O O O Hf O O O O O Hf O Hf O Hf O O O O Hf O O Hf O Hf Hf Hf O O Hf Hf O Hf O O O O O Hf O O O O O Hf Hf Hf O Hf O Hf O O O O O O Hf O O O O O Hf O Hf O O O Ge O O O O Ge Ge O Ge O O O Ac Ac O Ac Ac O O", "tags": "1110111010001000001010101001111100010000111001100100101001011110011001011121111112121222212121211222122211121122221211122121211222111122222211211111111111111111111111", "positions_angstrom": [[1.94, 2.124, 11.746], [8.221, 0.966, 9.403], [2.102, 5.692, 9.747], [2.651, 1.291, 7.428], [0.005, 9.033, 11.846], [6.368, 10.361, 12.511], [0.62, 7.576, 11.282], [8.625, 1.405, 6.319], [6.397, 3.804, 18.841], [2.862, 2.906, 7.359], [1.826, 6.92, 8.712], [10.411, 3.842, 6.269], [9.883, 6.543, 11.358], [6.499, 3.457, 7.592], [7.624, 4.631, 7.636], [4.256, 3.054, 6.437], [7.015, 5.874, 6.812], [8.949, 10.359, 5.896], [4.281, 9.326, 11.324], [7.37, 8.236, 5.771], [0.276, 10.409, 11.048], [3.783, 0.12, 7.466], [2.641, 4.259, 10.17], [3.461, 9.398, 6.435], [5.897, 8.973, 11.767], [7.291, 8.768, 8.977], [8.755, 1.414, 7.962], [8.116, 6.065, 13.263], [9.322, 5.417, 12.38], [7.642, 3.886, 10.436], [6.23, 1.306, 15.26], [5.11, 3.948, 12.154], [2.096, 7.242, 5.566], [6.136, 8.044, 8.087], [7.091, 1.838, 5.833], [2.188, 4.977, 14.68], [9.135, 4.276, 7.182], [0.604, 6.722, 6.053], [6.324, 7.329, 6.623], [3.176, 3.6, 8.817], [3.262, 1.286, 11.184], [0.71, 1.098, 12.068], [7.694, 2.297, 10.114], [7.843, 4.937, 9.2], [9.776, 2.42, 5.687], [6.887, 8.367, 10.561], [1.033, 7.89, 9.719], [1.421, 3.504, 6.852], [3.222, 7.095, 7.888], [8.772, 4.163, 11.532], [3.409, 7.758, 6.41], [8.639, 8.682, 8.018], [9.629, 4.157, 17.074], [4.869, 7.239, 5.902], [1.87, 7.264, 12.196], [10.0, 7.893, 5.788], [8.78, 8.806, 6.369], [1.696, 10.129, 10.301], [7.026, 10.352, 9.225], [6.188, 4.202, 10.993], [1.23, 3.952, 13.923], [5.366, 5.035, 13.322], [1.467, 3.225, 10.651], [5.224, 0.85, 7.241], [3.758, 9.966, 8.927], [5.776, 7.777, 12.858], [3.728, 4.28, 11.355], [0.204, 5.249, 5.432], [0.657, 6.54, 7.67], [3.3, 10.32, 10.432], [5.748, 2.313, 6.72], [9.498, 0.311, 10.171], [9.286, 9.585, 17.028], [8.997, 1.986, 20.093], [7.834, 1.953, 24.61], [4.061, 2.656, 18.589], [1.723, 6.346, 15.967], [2.271, 1.906, 19.315], [2.131, 5.653, 19.299], [3.063, 5.995, 17.45], [9.945, 2.455, 17.134], [2.584, 5.458, 24.603], [4.934, 7.029, 20.472], [10.276, 1.956, 24.552], [0.562, 7.898, 15.208], [7.836, 5.452, 24.604], [2.578, 8.957, 24.607], [10.23, 7.209, 22.596], [8.981, 7.205, 24.182], [0.802, 0.319, 19.045], [6.394, 8.953, 23.082], [0.641, 0.219, 15.259], [8.982, 0.202, 24.184], [0.905, 1.984, 20.997], [7.507, 3.7, 22.793], [3.772, 5.197, 20.315], [0.358, 5.13, 16.794], [3.728, 0.204, 24.182], [4.98, 0.203, 22.598], [7.509, 0.201, 22.796], [7.531, 5.378, 19.361], [4.98, 7.202, 22.595], [3.728, 7.206, 24.179], [3.73, 3.705, 24.184], [9.979, 0.336, 20.546], [5.8, 8.92, 20.735], [0.41, 2.935, 14.857], [1.144, 5.458, 23.076], [4.791, 6.977, 16.675], [6.185, 1.946, 20.97], [6.394, 5.452, 23.081], [7.508, 7.204, 22.794], [4.98, 3.704, 22.599], [10.231, 0.204, 22.596], [5.262, 2.462, 12.761], [10.277, 5.457, 24.549], [10.14, 3.667, 20.461], [3.386, 7.397, 15.278], [0.785, 7.23, 18.9], [2.258, 7.208, 22.788], [2.259, 0.208, 22.791], [1.853, 9.118, 17.124], [6.393, 1.95, 23.082], [5.031, 0.383, 20.421], [1.142, 8.958, 23.077], [8.889, 5.37, 20.87], [1.882, 9.026, 19.17], [10.272, 8.958, 24.552], [1.145, 1.956, 23.079], [2.583, 1.957, 24.608], [6.252, 6.591, 15.396], [8.614, 6.972, 18.888], [8.91, 9.141, 20.308], [6.222, 5.45, 20.953], [5.019, 8.953, 24.55], [8.981, 3.702, 24.18], [5.025, 1.953, 24.556], [5.027, 5.457, 24.555], [7.829, 8.954, 24.615], [2.259, 3.706, 22.793], [5.88, 6.709, 18.63], [4.945, 3.471, 20.285], [10.231, 3.702, 22.594], [9.916, 7.242, 20.452], [0.903, 5.591, 20.938], [6.058, 0.478, 18.626], [1.336, 3.754, 19.181], [0.71, 1.78, 16.106], [2.211, 2.942, 13.094], [8.241, 4.246, 16.317], [3.222, 7.614, 19.725], [5.152, 8.807, 17.012], [6.441, 6.353, 13.696], [0.284, 9.282, 16.285], [9.19, 4.25, 18.664], [5.532, 0.981, 13.676], [0.082, 4.83, 13.196], [4.033, 0.214, 14.166], [0.896, 8.942, 20.955], [2.479, 8.929, 13.678], [7.394, 2.226, 17.38], [2.126, 1.784, 17.079], [4.198, 0.486, 16.789], [7.362, 8.886, 18.318], [3.394, -0.074, 19.217], [3.607, 1.928, 20.867]]}, "run_times": ["melt and quench of 2 cells with the learned potential PET-MAD, 64 runs (166 atoms): 2,563 to 6,130 s each on 4 vCPUs (AMD EPYC, Intel Xeon).", "r²SCAN relaxation, 128 runs (166 atoms): 280 to 3,673 s each on 16 vCPUs (AMD EPYC, Intel Xeon).", "HSE06 single point, 4 runs (166 atoms): 729 to 1,142 s each on 16 vCPUs (AMD EPYC)."]}